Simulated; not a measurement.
{"formula": "FeAl", "space_group": "P4/mmm", "property": "relaxed structure and ground state", "method": {"name": "r²SCAN0", "program": "dft", "in_general": "The crystal is relaxed with density functional theory in a plane-wave PAW code, using r²SCAN0, a hybrid of r²SCAN with a quarter of exact exchange, with spin. DFT starts from a learned potential's guess (PET-MAD or PET-OMat) where that lies near the starting structure, and from the starting structure too where the guess goes far. A few collinear magnetic orders are tried wherever a moment survives, and the relaxation keeps the starting symmetry unless such an order lowers it. All this is at 0 K, for perfectly ordered crystals, without zero-point energy, spin–orbit coupling, a Hubbard U or long-range dispersion forces. Here r²SCAN relaxes each crystal first and searches its magnetic orders. r²SCAN0 then relaxes it again on a coarser k-mesh, and its energy is corrected to the usual mesh by the change that r²SCAN shows between the two. In HSE06, where we tested it, that leaves an error of about 2 meV per atom in an insulator, and up to 20 in a metal. Where both functionals give a crystal no moments and a gap of over 0.15 eV, and r²SCAN shows that the coarser mesh displaces its structure, that is corrected in the same way.", "caveats": ["In a magnetic alloy or element, r²SCAN0 has several states of the d orbitals, and one of lower symmetry may lie below this one. In our tests in HSE06 one did in four of eight such metals, by 0.04 to 0.21 eV per atom."]}, "notes": ["r²SCAN0 began from r²SCAN's result, and ran on a coarser k-mesh. Its energy is corrected to the usual mesh by the change that r²SCAN shows between the two, which in a metal leaves it uncertain by 5 to 20 meV per atom."], "caution": "Some of these results are doubtful; see the notes after them.", "values": {"volume_Å3_per_atom": 13.52, "density_g_per_cm3": 5.09, "formation_energy_eV_per_atom": -0.198, "band_gap_eV": 0.0, "magnetic_order": "antiferromagnetic", "net_spin_moment_μB_per_formula_unit": 0.0, "largest_atomic_spin_moment_μB": 2.95}, "structure": {"cell": {"a": 3.155, "c": 2.716}, "sites": [["Fe", "1a", 0, 0, 0], ["Al", "1d", 0.5, 0.5, 0.5]], "relaxed_in": "r²SCAN0", "starting_structure": "a measured one from the Crystallography Open Database", "before_relaxation": {"space_group": "Pm-3m", "cell": {"a": 2.91}, "sites": [["Fe", "1a", 0, 0, 0], ["Al", "1b", 0.5, 0.5, 0.5]]}}, "measured": ["Measured at an unlisted temperature, in space group Pm-3m: a = 2.910 Å (Makhlouf et al., Journal of Magnetism and Magnetic Materials 135, 257, 1994; COD 1541193). The relaxed volume is 9.7% larger. The relaxed crystal is less symmetric than the measured one: its cell's shape differs by strains of up to 10.0%."], "notes_on_the_results": {"notes": ["Relaxed FeAl: space group P4/mmm, 2 atoms in the primitive cell, 13.52 Å³ per atom, 5.09 g/cm³", "The crystal began in space group Pm-3m with 2 atoms in the primitive cell, and lost some of that symmetry.", "Neighbours: Fe has 8 Al at 2.61 Å and 2 Fe at 2.72 Å. Al has 8 Fe at 2.61 Å and 2 Al at 2.72 Å.", "Formation energy: −0.198 eV per atom, from ferromagnetic bcc Fe (space group Im-3m) and fcc Al (space group Fm-3m).", "Magnetism: antiferromagnetic, with no net moment. Spins are parallel out to 2.72 Å, and opposed in all of the Fe–Fe pairs at 3.16 Å and in all at 4.16 Å. The spins form alternating (110) layers, 2.2 Å apart. The moments within atomic spheres, whose radii are about 0.4 of each atom's shortest bond and so grow with it, are Fe ±2.95 μB. This order is the lowest that a search in r²SCAN found from 14 collinear starts. In r²SCAN itself, the best order with opposed spins lies 179 meV per Fe below parallel spins.", "A second start, with a U on the open shells, didn't converge in at least one of the states that were compared. So a lower state may have been missed, which can lie 0.2 eV per atom below this one. In a magnetic alloy or element, r²SCAN0 has several states of the d orbitals, and one of lower symmetry may lie below this one. In our tests in HSE06 one did in four of eight such metals, by 0.04 to 0.21 eV per atom.", "r²SCAN had relaxed the crystal to 12.63 Å³ per atom.", "Band gap (r²SCAN0): none, so it is a metal."]}, "run_times": {"this_calculation": ["r²SCAN single point, 25 runs: from 2 s (2 atoms, 2,916 k-points, light settings) to 49 s (8 atoms, 864 k-points, spin-polarised, light settings) on 4 vCPUs, summing to 3.2 min.", "r²SCAN relaxation, 5 runs (spin-polarised): from 33 s (2 atoms, 4,000 k-points, 4 steps) to 46 s (2 atoms, 9,826 k-points, 2 steps) on 4 vCPUs, summing to 3.1 min.", "r²SCAN relaxation (4 atoms, 4,056 k-points, spin-polarised, 6 steps): 38 s on 16 vCPUs (AMD EPYC).", "r²SCAN0 single point, 3 runs (spin-polarised): from 43 s (2 atoms, 2,048 k-points) to 4.4 min (4 atoms, 1,024 k-points) on 16 vCPUs, summing to 8.7 min.", "r²SCAN0 single point, with its SCF unconverged, 6 runs (2 atoms, 2,048 k-points, spin-polarised): 7 to 30 s each on 16 vCPUs, summing to 92 s.", "r²SCAN0 relaxation, 2 runs (spin-polarised, 5 steps): 3.6 min (2 atoms, 2,048 k-points) and 12 min (4 atoms, 1,024 k-points) on 16 vCPUs (Intel Xeon).", "Together these used 7.4 vCPU-hours."]}}